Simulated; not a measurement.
{"formula": "Sr6Pd2Au", "space_group": "P-31m", "property": "surface energy and work function", "of": {"face": "(1 0 -1 0)", "termination": "half a plane of Sr2Au, with Sr2Pd at 2.19 Å beneath it as cut"}, "method": {"name": "r²SCAN on a slab", "program": "dft", "known_error": "In our r²SCAN tests, work functions were 0.2 eV too low on average and up to 0.7 (37 faces of 16 crystals), and five elements' mean surface energies within 21% of measurement; compounds' are untested."}, "notes": ["The surface stress is rough: in our test on one face of a metal, it went from 0.8 to 1.9 N/m with the mesh and the thickness.", "The cut leaves half of one plane on each side, and a face that ends in a whole plane can have very different values.", "The cut breaks 3.7 Sr–Au (3.16 Å) and 3.7 Sr–Pd (3.04 Å) bonds per nm², for the two new faces together.", "The slab is bare and stoichiometric. A learned potential (PET-OMat) chose its cut and starting positions, from which r²SCAN relaxed it. A reconstruction may have been missed, and no other thickness was tried.", "The values leave out spin–orbit coupling."], "structure": {"cell": {"a": 7.541, "c": 7.219}, "sites": [["Sr", "6k", 0.3369, 0, 0.2401], ["Pd", "2c", "1/3", "2/3", 0], ["Au", "1b", 0, 0, 0.5]], "relaxed_in": "r²SCAN", "starting_structure": "a calculated one from the Alexandria database", "slab": {"atoms": 36, "thickness_A": 13.1, "surface_cell": {"a": 7.54, "b": 14.44, "gamma": 90.0}}}, "values": {"surface_energy_J_per_m2": 0.6, "work_function_eV": 2.58, "tensile_surface_stress_averaged_over_directions_N_per_m": 0.1, "outer_atoms_move_out_from_slab_middle_A": {"Sr": -0.18, "Au": -0.14}}, "ground_state": {"method": "r²SCAN", "program": "dft", "energy_above_hull_meV_per_atom": 24, "magnetic_order": "none"}, "notes_on_the_results": {"notes": ["Another cut of this face gives 0.58 J/m², as the mean of its two sides."]}, "run_times": {"this_property": ["The learned potential PET-OMat, first guess at the structure, which DFT may not use (9 atoms): 7 s on 4 vCPUs (Intel Xeon).", "The learned potential PET-OMat, screening and relaxations of candidate slabs, 3 runs (at most 112 atoms): from 29 s (1 face) to 4.2 min (12 faces) on 16 vCPUs, summing to 5.4 min.", "r²SCAN relaxation in a fixed cell, 5 runs (cell with vacuum): from 35 s (18 atoms, 25 k-points, 4 steps) to 2.8 min (36 atoms, 15 k-points, 4 steps) on 16 vCPUs (Intel Xeon), summing to 8.1 min.", "r²SCAN single point, 10 runs: from 17 s (9 atoms, 576 k-points) to 2.4 min (36 atoms, 40 k-points, cell with vacuum) on 16 vCPUs (Intel Xeon), summing to 14 min.", "Together these used 7.4 vCPU-hours.", "These runs were for 5 cuts of its faces together."]}}